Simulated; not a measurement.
{"formula": "MnSnO3", "space_group": "R3c", "property": "surface energy and band edges", "of": {"face": "(0 0 0 1)", "terminations": ["Sn, with 3 O at 0.98 Å beneath it as cut", "Mn, with 3 O at 0.63 Å beneath it as cut"]}, "method": {"name": "r²SCAN+U (U = 1.7 eV on Mn) on a slab, with HSE06 for the band edges that are marked so", "program": "dft"}, "notes": ["The cut breaks 11.9 Mn–O (2.35 Å) and 11.9 Sn–O (2.11 Å) bonds per nm², for the two new faces together.", "The slab's two sides differ, so its energy and stress are their means, and any pair of numbers is in the order of the terminations.", "With a U, the d or f electrons at a face may have several states, and no other was sought.", "The slab is bare and stoichiometric. A learned potential (PET-OMat) chose its cut and starting positions, from which r²SCAN+U relaxed it, with its middle held.", "The values leave out spin–orbit coupling.", "The remaining notes are on the crystal's structure and ground state.", "In our tests on oxides of divalent Mn or Ni, the gap in r²SCAN with a U was mostly too narrow, by up to 1.8 eV.", "r²SCAN+U can choose the wrong magnetic order, or give one to a crystal that really has none."], "caution": "Some of these results are doubtful; see the notes after them.", "values": {"mean_surface_energy_J_per_m2": null, "ionisation_energy_eV": null, "electron_affinity_eV": null}, "structure": {"cell": {"a": 5.393, "c": 14.071}, "sites": [["Mn", "6a", 0, 0, 0], ["Sn", "6a", 0, 0, 0.2186], ["O", "18b", 0.0497, 0.3544, 0.2885]], "relaxed_in": "r²SCAN+U (U = 1.7 eV on Mn)", "starting_structure": "a calculated one from the Materials Cloud three-dimensional crystals database, as copied in the data set Massive Atomic Diversity", "slab": {"atoms": 50, "thickness_A": 23.5, "surface_cell": {"a": 5.39, "b": 5.39, "gamma": 120.0}}}, "ground_state": {"method": "r²SCAN+U", "program": "dft", "energy_above_hull_meV_per_atom": 14, "magnetic_order": "antiferromagnetic"}, "notes_on_the_results": {"notes": ["The slab, or the cell that it's set against, may not have kept the crystal's state of spins and orbitals, since the slab has under a quarter of that cell's gap. So its figures are unreliable, and none is given as a value.", "The remaining notes are on the crystal's structure and ground state.", "Another structure of this formula, a measured one (COD 1004021) in space group R-3, lies 12 meV per atom below the crystal."], "on_the_method": {"known_error": "None applies, since it gives no value."}}, "run_times": {"this_property": ["The learned potential PET-OMat, first guess at the structure, which DFT may not use (10 atoms): 12 s on 4 vCPUs (AMD EPYC).", "The learned potential PET-OMat, screening and relaxations of candidate slabs, 4 runs (at most 96 atoms): from 69 s (1 face) to 3.9 min (13 faces) on 16 vCPUs, summing to 8.5 min.", "r²SCAN+U single point, 28 runs (spin-polarised): from 19 s (20 atoms, 72 k-points) to 21 min (100 atoms, 60 k-points, cell with vacuum) on 16 vCPUs (AMD EPYC), summing to 1.7 h.", "r²SCAN+U single point, 6 runs (10 atoms, spin-polarised): from 25 s (96 k-points) to 62 s (288 k-points) on 4 vCPUs, summing to 3.8 min.", "r²SCAN+U relaxation in a fixed cell, 11 runs (spin-polarised, cell with vacuum): from 30 s (50 atoms, 6 k-points, 7 steps) to 14 min (100 atoms, 28 k-points, 7 steps) on 16 vCPUs (AMD EPYC), summing to 37 min.", "r²SCAN+U single point with band energies, 2 runs (spin-polarised, cell with vacuum): 4.3 min (80 atoms, 15 k-points, bands at 22 k-points) and 8.9 min (50 atoms, 121 k-points, bands at 38 k-points) on 16 vCPUs (AMD EPYC).", "r²SCAN+U single point with band energies (10 atoms, 4×4×4 k-mesh, bands at 1 k-point, spin-polarised): 11 s on 4 vCPUs (Intel Xeon).", "HSE06 single point with band energies (10 atoms, 4×4×4 k-mesh, bands at 1 k-point, spin-polarised): 26 s on 16 vCPUs (AMD EPYC).", "HSE06 single point, 4 runs (spin-polarised, cell with vacuum): from 2.6 min (30 atoms, 16 k-points) to 13 min (60 atoms, 12 k-points) on 16 vCPUs (AMD EPYC), summing to 22 min.", "Together these used 49 vCPU-hours.", "These runs were for 5 cuts of its faces together."]}}